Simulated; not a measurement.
{"formula": "Gd3ZrO", "space_group": "Pm-3m", "property": "magnetic ground state among collinear orders", "method": {"name": "r²SCAN", "program": "dft", "known_error": "On compounds whose moments are Gd's in our tests, it told rightly whether a magnet has a net moment or is an antiferromagnet in 74 of 88, and gave a net moment to 14 of the 68 antiferromagnets. Its competing phases and elements may have used one too. Put on one zero, their energies agreed within 0.13 meV per atom in nine of ten, but about one magnetic run in fifty ended in another state."}, "notes": ["The moments are spins alone, and a site's is that within a sphere whose radius is about 0.4 of its atom's shortest bond.", "r²SCAN can give a metal moments that are too large, or that the real one lacks, and can choose the wrong order."], "caution": "Some of these results are doubtful; see the notes after them.", "structure": {"cell": {"a": 4.906}, "sites": [["Gd", "3c", 0, 0.5, 0.5], ["Zr", "1a", 0, 0, 0], ["O", "1b", 0.5, 0.5, 0.5]], "relaxed_in": "r²SCAN", "starting_structure": "a calculated one from the Alexandria database"}, "values": {"magnetic_order": "antiferromagnetic", "kind_of_order_is_decided_in_this_method": true, "net_moment_μB_per_formula_unit": 0.0, "site_moments_μB": {"Gd": [7.06, -7.06], "Zr": [0.93, -0.93]}, "list_of_orders": [{"order": "the ground state's order (spins opposed in 1/3 of the Zr–Zr pairs at 4.92 Å, 2/3 of the Gd–Gd pairs at 3.48 Å and 1/3 of the bridged Gd–Gd pairs at 4.92 Å)", "energy_meV_per_magnetic_atom": -21}, {"order": "spins opposed in 2/3 of the Gd–Gd pairs at 3.48 Å and none of the bridged Gd–Gd pairs at 4.92 Å (no moment on Zr)", "energy_meV_per_magnetic_atom": -16.0}, {"order": "spins opposed in 2/3 of the Gd–Gd pairs at 3.48 Å and 1/3 of the bridged Gd–Gd pairs at 4.92 Å (0.1 μB on Zr)", "energy_meV_per_magnetic_atom": -12.4}, {"order": "parallel spins", "energy_meV_per_magnetic_atom": 0}]}, "ground_state": {"method": "r²SCAN", "program": "dft", "energy_above_hull_meV_per_atom": 122}, "notes_on_the_results": {"notes": ["By their coarse meshes of k-points, the list's energies can be several meV off.", "Zr spins are opposed in 1/3 of the Zr–Zr pairs at 4.91 Å and in 2/3 at 6.94 Å. Gd spins are opposed in 2/3 of the Gd–Gd pairs at 3.47 Å and in 1/3 at 4.91 Å.", "This is the lowest state found from seven collinear starts. The list's distances and energies, per Gd or Zr atom, are from rougher runs with fewer k-points, on the structure relaxed from parallel spins. With the two compared states relaxed and with the full k-points, this state lies 29 meV per Gd or Zr atom below parallel spins. The list leaves out further states, from −4.1 up.", "In its magnetic order, a distortion strains the crystal by up to 1.0% and shifts atoms by up to 0.06 Å, which is averaged out in the structure that is given. Before that averaging, 2/3 of Gd has 2 O at 2.47 Å and 1/3 has 2 O at 2.43 Å."]}}